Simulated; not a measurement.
{"step": "SiHCl3* → SiCl3* + H*", "covered_by": "O*, 22 in the cell, or 16.3 a nm²", "face": "Mo₃Si(110)", "about": "Part of a network of reactions for the thermal atomic layer deposition of Mo3Si on itself. The slab was cut from the crystal at rev-vdW-DF2's lattice (a = 4.891 Å), and is 6.7 Å thick, with its lowest 44% of atoms held and Si outermost. In rev-vdW-DF2 it had the lowest surface energy of 15 endings of 5 low-index faces that aren't polar, each in its smallest cell, at chemical potentials midway between those of the film's equilibria with its two neighbouring solids. In rev-vdW-DF2's tests of this slab with Cl, CO and an adatom, a finer k-mesh than the energies' moved an energy of adsorption by up to 0.008 eV (0.5%), a wider cell (where the site was the same) by 0.005 eV (0.3%), and more held layers by 0.05 eV (3.1%), where the percentages are of those energies' mean size.", "method": "Plane-wave PAW DFT in our DFT code. rev-vdW-DF2 made the structures and vibrations, from starts that learned potentials proposed, and r²SCAN+rVV10, optB88-vdW and RPBE are single points on those structures. optB88-vdW is close kin to rev-vdW-DF2, so their agreement shows little. RPBE has no dispersion, so it binds large fragments too weakly, to the slab and to each other. A star marks what is adsorbed. Energies are electronic, with no zero-point energy unless they say so. PET-MAD ran with D3 dispersion. The slab is Mo48Si24, with its lowest 32 atoms held, in a cell of 1.35 nm² by 25 Å, with a dipole correction. Its k-mesh is 2×2 shifted for structures and 3×3 shifted for energies, which are extrapolated from a Gaussian smearing of 0.2 eV. Each energy had a search for lower electronic states. rev-vdW-DF2's also tested for a magnet, and the other methods have spin only where it found one. In a bond or a structure the slab's atoms are marked (s) and the layer's (l), and z is from the slab's highest atom under the layer alone. Atoms count as bonded within 1.22 times the sum of their covalent radii plus 0.1 Å, and hollows of different stacking aren't told apart. Wavenumbers are with the slab held still, so by the reduced mass the stretch of a bond to one of its atoms is too low, by up to about half where that atom is much the lighter. The layer is held still too, so the stretch of a heavy atom's bond to one of its light atoms can be several times too low. The layer's copies are spectators, and whatever the equation names is added to them. Every structure has that same count, which stay whole on the slab but are arranged anew, and its energy is taken against the layer alone, as its own search arranged it, which needn't be the lowest way. What is added can squeeze the spectators into the rest of a small cell, which can cost more than on a wide face at this coverage. Only a metal atom that is added, bare or in a complex, may bond to spectators, and not if one of its ligands is their like. Any other bond to one counts as another species, and so as another step. Whether such a layer would form, or last at a process's temperature, isn't tested here. Each reactant and product is at its lowest found, in a cell of its own with the whole layer. But SiHCl3* was sought by landing the free molecule, so a lower form may lie behind a barrier. A path may pass through such a form, and the values still count from the given one.", "the_layer_alone_in_rev-vdW-DF2": {"copies_by_their_bonds": {"O to 2 Mo and 1 Si": 15, "O to 1 Mo and 1 Si": 4, "O to 2 Si": 2, "O to 3 Mo and 1 Si": 1}, "copies_under_a_slab_atom": 1, "it_rebuilds_the_face": "It moves atoms of the slab by up to about 1.4 Å."}, "search": "The learned potential PET-MAD began 18 scans and 40 guesses with the bonds half made, tried tops in 208 further arrangements of the spectators, and refined the lowest. DFT tried 1 of its lowest paths, and a lower one may exist. Moves between sites, of the spectators too, are taken to be faster than the step.", "known_errors": ["Against 15 barriers of small molecules on Ru, Rh, Ir and NiAl, derived from measurements (three are those of functionals that match molecular beams, one of them RPBE), the mean absolute error was 0.41 eV (46% of the mean size) in rev-vdW-DF2, 0.50 (55%) in r²SCAN+rVV10, 0.35 (39%) in optB88-vdW and 0.16 (18%) in RPBE. On average rev-vdW-DF2 put the 7 from the gas 0.56 eV (77%) too low, the 5 splittings on the surface 0.29 eV (31%) too low and the 3 recombinations 0.28 eV (22%) too high. In rev-vdW-DF2, 29 differences between them of over 0.2 eV (0.87 on average) were 58% off, and 86% had the right sign. So rev-vdW-DF2 missed our pass mark (0.2 eV and 25%, with differences under 50% off and 85% right in sign). RPBE met it. Trends between faces are barely tested. No measured case had a halogen, a precursor or a large ligand, or was on Mo or a silicide.", "That check is of clean faces. Among spectators only two values were checked, water's binding among O on Ru and CO's barrier to burning among O on Rh (with 0.44 of a layer, against the measured 0.5), and the mean absolute error was 0.18 eV (20% of the mean size) in rev-vdW-DF2, 0.33 (37%) in r²SCAN+rVV10, 0.18 (21%) in optB88-vdW and 0.27 (30%) in RPBE. These are too few for a pass.", "A lower arrangement may exist. A fragment that is no step's reactant has seldom had such a start.", "Of 161 random states and tops on covered faces, a search twice as long from another seed found one lower by over 0.1 eV for 29 (18%), by 1.12 eV at most, and only a higher one for 25. It found one for 1 of the 2 that had none.", "In 14 random cases with no spin in the narrower cells, VASP's r²SCAN+rVV10 gave the saddles' heights over their two ends within 0.008 eV of this program's on average (1.0% of their mean size), and 0.04 eV at worst."], "outcome": "On the lowest proposed path DFT couldn't converge this step's saddle, so the barrier is only an estimate, which may be too high or too low. The top is no stationary point: DFT relaxed it with its reacting coordinates held where PET-MAD's path was highest, and with springs on any other bond within the adsorbate that was about to part. ", "top_above_the_free_molecule_eV": {"clean": {"rev-vdW-DF2": -0.49, "r²SCAN+rVV10": -0.53, "optB88-vdW": -0.54, "RPBE": 0.29}}, "in_rev-vdW-DF2": {"apart": {}, "at_the_top": {"bonds_to_the_slab_Å": {"H3–Si(s)": [1.48]}, "own_bonds_Å": {"Cl1–Si2": 2.07, "Si2–Cl4": 2.05, "Si2–Cl5": 2.06}, "bader_charge_e": -0.55, "bader_charges_e": {"Cl1": -0.69, "Si2": 2.15, "H3": -0.62, "Cl4": -0.69, "Cl5": -0.69}, "work_function_eV": {"the_layer_alone": 6.2, "with_it": 5.75}, "moment_of_the_cell_μB": 0.93, "wavenumbers_cm-1": "23i 7 17 42 51 61 151 158 222 407 486 545 554 769 2171", "to_the_nearest_spectators_Å": ["H3–O(l) 2.52", "H3–O(l) 2.74", "H3–O(l) 3.20"], "structure_Å": "Cl1 0.00 0.00 2.72; Si2 -0.14 -2.06 2.79; H3 0.16 -3.99 1.54; Cl4 -2.05 -2.60 3.34; Cl5 1.21 -2.79 4.17; Si(s) 0.87 -3.70 0.29; O(l) 2.43 -3.40 0.61; O(l) 0.84 -4.83 -0.97; O(l) 0.11 -6.88 0.16"}}, "notes": ["In rev-vdW-DF2 the reactant's state has a rearranged layer and slab, which by themselves lie 0.79 eV below those against which the top is taken. The path wasn't joined to it, so no energy or rate is taken from that state.", "On the clean face, the saddle's mode hardly changes the reacting Si–H distance, so it's mainly another motion, such as a turn, a slide or an approach to the slab."], "notes_on_the_results": {"doubts": ["The top, with the layer, moves an atom of the slab by about 1.69 Å, so it doesn't simply lie on the face as that was cut."]}, "run_times": ["a search for a fragment's layers with the learned potential PET-MAD (104 atoms): 3,660 s on 16 vCPUs (AMD EPYC).", "anneals by molecular dynamics, and relaxations with a learned potential, and not DFT (94 atoms): 89 s on one shared H100.", "relaxations with a learned potential, and not DFT (94 atoms): 2 s on one shared H100.", "rev-vdW-DF2 relaxation of a slab in our DFT code, 5 runs (94 atoms): 78 to 148 s each on 16 vCPUs (AMD EPYC, Intel Xeon).", "rev-vdW-DF2 single point on a slab in our DFT code, with a search for lower electronic states, 5 runs (94 to 99 atoms): 28 to 1,408 s each on 16 vCPUs (AMD EPYC, Intel Xeon).", "a search for a fragment's poses with the learned potential PET-MAD (77 atoms): 608 s on 16 vCPUs (AMD EPYC).", "a search for a step's saddles with the learned potential PET-MAD, 2 runs (77 to 99 atoms): 892 to 3,856 s each on 16 vCPUs (AMD EPYC, Intel Xeon).", "a search for a fragment's poses among spectators with the learned potential PET-MAD (99 atoms): 1,302 s on 16 vCPUs (Intel Xeon).", "rev-vdW-DF2 search for a saddle and its ends in our DFT code, with the learned potential PET-MAD choosing the steps, 3 runs (99 atoms): 1,254 to 3,929 s each on 16 vCPUs (Intel Xeon).", "r²SCAN+rVV10 single point on a slab in our DFT code, with a search for lower electronic states, 3 runs (94 to 99 atoms): 162 to 841 s each on 16 vCPUs (AMD EPYC, Intel Xeon).", "optB88-vdW single point on a slab in our DFT code, with a search for lower electronic states, 3 runs (94 to 99 atoms): 94 to 623 s each on 16 vCPUs (Intel Xeon).", "RPBE single point on a slab in our DFT code, with a search for lower electronic states, 3 runs (94 to 99 atoms): 142 to 410 s each on 16 vCPUs (AMD EPYC, Intel Xeon).", "rev-vdW-DF2 relaxation of a held top in our DFT code, with the learned potential PET-MAD choosing the steps (99 atoms): 118 s on 16 vCPUs (Intel Xeon).", "rev-vdW-DF2 force constants of an adsorbate by finite differences in our DFT code, 2 runs (99 atoms): 1,187 to 1,334 s each on 16 vCPUs (Intel Xeon)."]}